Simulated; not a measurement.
{"formula": "LaMgZn", "space_group": "P-6m2", "property": "electric field gradients and quadrupole couplings", "method": {"name": "r²SCAN", "program": "dft", "known_error": "In our tests on 74 crystals, 83 quadrupole couplings of various elements lay typically 10% from the measured ones, and within 25% four times in five, though small ones can be far off."}, "notes": ["The gradients are for atoms at rest. Vzz is the tensor's principal value of largest size. A coupling is the size of eQVzz/h, for the isotope's tabulated quadrupole moment Q (Stone, IAEA, INDC(NDS)-0833, 2021)."], "caution": "Some of these results are doubtful; see the notes after them.", "structure": {"cell": {"a": 4.973, "c": 3.538}, "sites": [["La", "1a", 0, 0, 0], ["Mg", "1d", "1/3", "2/3", 0.5], ["Zn", "1f", "2/3", "1/3", 0.5]], "relaxed_in": "r²SCAN", "starting_structure": "a calculated one from the Alexandria database"}, "values": {"sites": {"La": {"Vzz_1e21_V_per_m2": 12.7, "asymmetry": 0.0, "Vzz_axis": "along c (towards a neighbouring La)", "isotope": "139La", "quadrupole_coupling_size_MHz": 63.5, "highest_NQR_line_MHz": 13.6}, "Mg": {"Vzz_1e21_V_per_m2": 1.18, "asymmetry": 0.0, "isotope": "25Mg", "quadrupole_coupling_size_MHz": 5.69, "highest_NQR_line_MHz": 1.71}, "Zn": {"Vzz_1e21_V_per_m2": 5.42, "asymmetry": 0.0, "isotope": "67Zn", "quadrupole_coupling_size_MHz": 16.0, "highest_NQR_line_MHz": 4.8}}}, "ground_state": {"method": "r²SCAN", "program": "dft", "energy_above_hull_meV_per_atom": 87, "magnetic_order": "none"}, "notes_on_the_results": {"notes": ["At Mg and Zn, a coarser mesh of k-points may change the gradient by up to a quarter, or by 0.04 × 10²¹ V/m² where it is small.", "The remaining notes are on the crystal's structure and ground state.", "The crystal lies 87 meV per atom above another structure of this formula, one built by analogy with a form of YMgZn, in space group P-62m."]}, "run_times": {"this_property": ["r²SCAN single point with electric field gradients (3 atoms, 16,928 k-points): 38 s on 16 vCPUs (Intel Xeon).", "r²SCAN single point with electric field gradients (3 atoms, 6,647 k-points): 41 s on 4 vCPUs (Intel Xeon).", "Together these used 13 vCPU-minutes."]}}